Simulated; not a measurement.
{"formula": "LaCo2Ga", "space_group": "Pmma", "property": "plasma frequency and Fermi velocity", "method": {"name": "r²SCAN", "program": "The DFT code and BoltzTraP2 26.3.1", "known_error": "In our tests on 28 metals, its plasma frequencies missed the measured ones by 13% in the median and were mostly too high, most of all in the magnets Fe and FeSn, at 1.7 and 2.6 times the measured."}, "notes": ["BoltzTraP2 interpolated the bands from 2145 irreducible k-points. The sums over the Fermi surface are at 300 K, without spin–orbit coupling. The plasma frequency is Drude's, unscreened. All electrons are taken to have one mean free path λ, which isn't calculated. Correlations that make electrons heavier are left out.", "These are the figures of the magnetic order that is given, and can change much with that order.", "The remaining notes are on the crystal's structure and ground state.", "r²SCAN puts the magnetic metals Cr, Fe and Co too low in energy beside many of their compounds, so one that has been made can seem unstable, most of all where that element is among its competing phases.", "r²SCAN can give a metal moments that are too large, or that the real one lacks, and can choose the wrong order."], "caution": "The crystal's structure or ground state is in some doubt; see the notes after the results.", "values": {"plasma_frequency_eV": 2.76, "rms_fermi_velocity_1e5_m_per_s": 2.51, "resistivity_times_mean_free_path_1e-16_ohm_m2": 17.8, "lowest_plasma_frequency_eV": 1.77, "highest_plasma_frequency_eV": 3.17, "resistivity_times_mean_free_path_along_best_axis_1e-16_ohm_m2": 13.3, "resistivity_times_mean_free_path_along_worst_axis_1e-16_ohm_m2": 40.1}, "structure": {"cell": {"a": 5.205, "b": 3.938, "c": 7.153}, "sites": [["La", "2e", 0.25, 0, 0.3211], ["Co", "2b", 0, 0.5, 0], ["Co", "2e", 0.25, 0, 0.9285], ["Ga", "2f", 0.25, 0.5, 0.7037]], "relaxed_in": "r²SCAN", "starting_structure": "a calculated one from the Alexandria database"}, "ground_state": {"method": "r²SCAN", "program": "dft", "energy_above_hull_meV_per_atom": 55, "magnetic_order": "antiferromagnetic", "kind_of_order_is_decided_in_this_method": false}, "notes_on_the_results": {"notes": ["The plasma frequency is 3.17 eV along b, 3.12 along a and 1.77 along c, with a root mean square of 2.76. On their own k-mesh, these sums have 0.85 states per eV and atom at the Fermi level.", "The resistivity times λ is 13.3 × 10⁻¹⁶ Ω m² along a, 14.6 along b and 40.1 along c, with a harmonic mean of 17.8.", "The remaining notes are on the crystal's structure and ground state.", "The magnetic order is undecided, since the lowest states are too close to rank with confidence."]}, "run_times": {"this_property": ["r²SCAN single point with band energies, 16 runs (16 atoms, 330 k-points, spin-polarised): from 31 s (bands at 60 k-points) to 2.0 min (bands at 320 k-points) on 16 vCPUs (AMD EPYC), summing to 19 min.", "BoltzTraP2, band interpolation and Boltzmann transport, 5 runs (16 atoms, 28 bands): from 4 s (60 irreducible k-points) to 39 s (2,145 irreducible k-points) on 4 vCPUs (AMD EPYC), summing to 63 s.", "Together these used 5.0 vCPU-hours."]}}